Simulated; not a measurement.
{"formula": "NaAsS2", "space_group": "P2_1/c", "property": "the gap and the moments in a hybrid functional", "method": {"name": "a hybrid functional, starting from the crystal as relaxed in r²SCAN", "program": "dft", "settings": {"hybrid": "r2SCAN0"}, "run_in": "r²SCAN0", "as_run": ["The DFT code calculated the crystal as relaxed in r²SCAN, with no atom moved, in r²SCAN0, which has 25% exact exchange at every range, with the rest of exchange and correlation from r²SCAN."], "in_general": "Bands and any moments are made self-consistent in the hybrid from the ground state's magnetic order, with atoms held and without spin–orbit coupling. The less a crystal screens, the more exact exchange it needs. In our tests against 125 nonmagnetic solids' measured gaps, HSE06 was mostly nearer where PBE0 gave under 5 eV, which averaged 0.5 too wide. PBE0 was nearer above. Beyond 6.5 eV both fell short. The DFT code gives the levels and the moments, and our own scripts find the band edges among them."}, "notes": ["The DFT code calculated the crystal as relaxed in r²SCAN, with no atom moved, in r²SCAN0, which has 25% exact exchange at every range, with the rest of exchange and correlation from r²SCAN."], "values": {"band_gap_by_r²SCAN0_in_eV": 2.81}, "structure": {"cell": {"a": 5.855, "b": 11.526, "c": 5.608, "beta": 90.65}, "sites": [["Na", "4e", -0.0013, 0.1248, 0.2631], ["As", "4e", 0.4423, 0.1444, 0.7499], ["S", "4e", 0.0725, 0.1258, 0.7644], ["S", "4e", 0.4942, 0.6606, 0.1605]], "relaxed_in": "r²SCAN", "starting_structure": "a measured one from the Crystallography Open Database"}, "notes_on_the_results": {"notes": ["Band gap (r²SCAN0): 2.81 eV, direct, at the zone-boundary point k = (0.5, 0, 0). r²SCAN's own gap is 1.55 eV, and direct. Here k is in the reciprocal axes of the conventional cell."]}, "run_times": {"this_calculation": ["r²SCAN0 single point with band energies (16 atoms, 24 k-points, bands at 5 k-points): 84 s on 16 vCPUs (AMD EPYC)."]}}